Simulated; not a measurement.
{"molecule": "PdH2", "what": "How palladium dihydride ionises, takes up an electron and breaks into ions, in the gas", "formula": "H2Pd", "about": "Each species is calculated as one molecule in vacuum, in its lowest form found. Molecules are chosen to fill series, and some have never been made.", "series": ["The ions of MH2, in the gas", "The ions of PdHX, in the gas", "The ions of PdX2, in the gas", "The ions of PdCp₂₋ₙHₙ, in the gas", "The ions of Pd(allyl)₂₋ₙHₙ, in the gas", "The ions of PdH₂₋ₙ(acac)ₙ, in the gas", "The ions of PdH₂₋ₙ(hfac)ₙ, in the gas", "Ions by the loss of H from MH2, in the gas", "Ions by the loss of H from PdHX, in the gas", "Ions by the loss of X from PdHX, in the gas", "Ions by the loss of X from PdX2, in the gas"], "method": {"program": "PySCF 2.15.1, with density fitting. Our own code converges most of its orbitals, by direct minimisation, moves the atoms, and does some of its sums in a faster order.", "structures": "Relaxed in ωB97X-D3(BJ) and def2-TZVP (def2-SVP on C and H past 12 atoms), with core potentials beyond Kr, and with diffuse s and p functions for an anion. Differences of its forces gave the harmonic vibrations. Hirshfeld's charges and spins rest on spherical, spin-restricted Hartree–Fock atoms in their ground configurations, with fractional fillings.", "search": "A neutral's shapes, conformers and spins were searched with the learned potential OrbMol-v2, and then with DFT. Each ion was relaxed in its likely spins, first in def2-SVP, from the neutral's structure, from forms that the potential proposed and, with up to 8 atoms, from stretched and bent ones. It's the lowest form that any start reached, even if its bonds changed. Other isomers weren't searched for, and may lie lower.", "energies": "Differences of single points on those structures, with all electrons and scalar relativity (X2C), in x2c-TZVPPall with diffuse s, p and d functions (on H, x2c-TZVPall with a diffuse s). Each electronic state is the lowest found in ωB97X-D3(BJ), and the other methods start from it. Open shells are unrestricted, and so is a singlet where that was found to lower it. The main method is ωB97M-V, whose VV10 term is added after convergence, and B2GP-PLYP is a double hybrid. Each species has the spin that is lowest in ωB97M-V, unless all three other functionals put another lower. PBE0, and r²SCAN more so, tend to spread a hole or an extra electron too widely, which makes such ions too stable. An anion counts only if it holds its electron, in ωB97M-V and at its own structure, since the energy of one that doesn't depends on the basis.", "CCSD(T)": "On BHandHLYP's determinant of the same state, in x2c-QZVPPall with diffuse s to f functions (on H, x2c-TZVPPall with diffuse s and p). The empty orbitals are cut to the natural ones with fillings over about 10⁻⁴, and MP2 adds the rest. The valence is correlated, with the outer core of groups 1 to 12 and the filled d shell of groups 13 and 14. It isn't extrapolated to a complete basis.", "shared_terms": "Every method's value includes the same spin–orbit shift, from two-component X2C with Boettger's screening, in a split-valence basis, with 30% exact and 70% non-collinear Slater exchange, whose spin part is scaled where a transition metal's spin would otherwise change. In tests that scaling itself lowered a state by up to 0.14 eV (2% of an ionisation energy), and which states had it isn't recorded. The shift can also miss much of a degenerate level's lowering, which matters most in small radicals of heavy metals. Adiabatic values and thresholds are for 0 K, with the same unscaled zero-point energies. Vertical ones have none. An affinity is positive where the anion lies below the neutral."}, "checks_against_measurements": ["On 24 measured vertical ionisation energies of transition metals' compounds (d⁰ and d¹⁰ halides and oxides, metallocenes and two carbonyls), ωB97M-V is off by a mean of 0.22 eV (2.3%), which passes the limit of 5% that was set beforehand, as do its trends. It had no case like this one, so this counts as unchecked.", "On 23 measured adiabatic ionisation energies of transition metals' compounds (small oxides, carbonyls, Cp compounds and three monofluorides), ωB97M-V is off by a mean of 0.22 eV (2.9%), which passes the limit of 5% that was set beforehand, as do its trends. It had no case like this one, so this counts as unchecked.", "On 36 measured adiabatic electron affinities of transition metals' compounds (mostly oxides and carbonyls, with only two halides), ωB97M-V is off by a mean of 0.20 eV (9.8%), which passes the limit of 12% that was set beforehand, as do its trends. It had no case like this one, so this counts as unchecked.", "On 14 measured vertical detachment energies (two thirds of them of metal halides' closed-shell anions), ωB97M-V is off by a mean of 0.13 eV (2.7%), but that is too few to judge. It gave no value for 1 more. Its mean signed error is -2.0%, and its largest is 0.22 eV. Its differences between related molecules are 17% off, and 5 of the 5 that are clearly not zero have the right sign. The other methods' mean errors are PBE0-D3(BJ) 11.1% on 14, r²SCAN-D4 15.0% on 14, B2GP-PLYP-D3(BJ) 5.4% on 14, CCSD(T) 1.2% on 14.", "On 16 measured thresholds of dissociative ionisation (of halomethanes, three hydrides and three carbonyls), ωB97M-V is off by a mean of 0.25 eV (2.1%), which passes the limit of 3% that was set beforehand, as do its trends. It had no case like this one, so this counts as unchecked.", "Vertical affinities and the other thresholds have no check of their own."], "check_of_the_search": "120 of these molecules, of up to 25 atoms, were drawn at random and calculated again from other starts, with twice the search. Of 63 main-group ones, 59 kept their ionisation energies and adiabatic affinity within 0.05 eV (about 0.5% of an ionisation energy), and in 1 a value changed by over 0.2 eV or only one search found the ion. Of 57 with a transition metal, 54 kept their ionisation energies and adiabatic affinity within 0.05 eV (about 0.5% of an ionisation energy), and in none a value changed by over 0.2 eV or only one search found the ion.", "check_in_a_second_code": "Psi4 1.11 repeated ωB97M-V's single points for 56 small molecules drawn at random, from its own first guess and with no search for the electronic state. Of 99 adiabatic ionisation energies and affinities, 88 agree within 0.02 eV (about 0.2% of an ionisation energy, or 1% of an affinity), and 9 differ by over 0.1 eV. In 8 of those Psi4's total energies are the higher, as they would be if it stopped in a higher state. The median difference is 0.3 meV. ", "doubts": ["Some of these results are doubtful; see the notes after them."], "ionisation": {"vertical_ionisation_energy": {"eV": {"ωB97M-V": 9.24, "PBE0-D3(BJ)": 9.25, "r²SCAN-D4": 9.22, "B2GP-PLYP-D3(BJ)": 9.42, "CCSD(T)": 8.97}, "agreement": "They agree on its sign, and span 0.45 eV (5% of ωB97M-V's).", "of_which_eV": {"spin–orbit": 0.02}}, "adiabatic_ionisation_energy": {"the_ion_is": "rearranged", "eV": {"ωB97M-V": 6.51, "PBE0-D3(BJ)": 6.77, "r²SCAN-D4": 7.16, "B2GP-PLYP-D3(BJ)": 6.59, "CCSD(T)": 6.61}, "agreement": "They agree on its sign, and span 0.65 eV (10% of ωB97M-V's).", "of_which_eV": {"zero-point": 0.12, "spin–orbit": 0.0}}, "the_ion's_relaxation_from_the_neutral's_structure_in_ωB97M-V_eV": -2.83, "the_orbital_that_is_emptied_in_ωB97M-V": {"percent_on": {"H 1s": 58, "Pd 4d": 38}, "rms_radius_Å": 1.6, "without_that_electron_it_is_a": "doublet"}, "notes": ["PdH2⁺ has 1 new H–H contact at a bonding distance (0.79 Å).", "A spectrum is unlikely to show the adiabatic value, since that form is so unlike the neutral, and a barrier may lie between them.", "In the search's def2-SVP, the lowest form with the neutral's bonds is a doublet 3.2 eV higher, which may not be a minimum."]}, "attachment": {"vertical_electron_affinity": {"eV": {"ωB97M-V": 2.06, "PBE0-D3(BJ)": 2.05, "r²SCAN-D4": 2.15, "B2GP-PLYP-D3(BJ)": 2.09, "CCSD(T)": 2.26}, "agreement": "They agree on its sign, and span 0.21 eV (10% of ωB97M-V's).", "of_which_eV": {"spin–orbit": -0.03}}, "adiabatic_electron_affinity": {"eV": {"ωB97M-V": 2.28, "PBE0-D3(BJ)": 2.14, "r²SCAN-D4": 2.08, "B2GP-PLYP-D3(BJ)": 2.17, "CCSD(T)": 2.29}, "agreement": "They agree on its sign, and span 0.21 eV (9% of ωB97M-V's).", "of_which_eV": {"zero-point": 0.01, "spin–orbit": -0.01}}, "anion's_vertical_detachment_energy": {"eV": {"ωB97M-V": 2.64, "PBE0-D3(BJ)": 2.65, "r²SCAN-D4": 2.7, "B2GP-PLYP-D3(BJ)": 2.69, "CCSD(T)": 2.74}, "agreement": "They agree on its sign, and span 0.10 eV (4% of ωB97M-V's).", "of_which_eV": {"spin–orbit": 0.01}}, "the_ion's_relaxation_from_the_neutral's_structure_in_ωB97M-V_eV": -0.19, "the_extra_electron's_orbital_in_the_relaxed_anion_in_ωB97M-V": {"percent_on": {"Pd 4d": 37, "H 1s": 31, "Pd 5s": 23, "beyond the free atoms' filled and partly filled shells": 9}, "rms_radius_Å": 1.7, "note": "One of the two states is a broken-symmetry singlet, which can make this orbital too local.", "without_that_electron_it_is_a": "singlet"}}, "breaking": {"a_threshold_is": "The least energy that an electron has to bring, for two parts at rest in their lowest forms. An ion can appear later than that, since no barrier or rate of breaking is calculated, and attachment happens only at the molecule's resonances, which aren't calculated either. A negative threshold means that the step gives out energy. To break a bond into neutrals or an ion pair, an electron usually has to excite the molecule first, which can take several eV more than the energy given. Only the breaks that are listed were calculated, and another, such as one within a ligand or the loss of H2 or HX, may need less.", "breaks": [{"parts": [{"species": "PdH", "name": "palladium monohydride", "spins": {"PdH": "doublet", "PdH⁺": "singlet", "PdH⁻": "singlet"}, "in_ωB97M-V_eV": {"adiabatic ionisation energy": 8.54, "adiabatic electron affinity": 1.01}}, {"species": "H", "name": "hydrogen atom", "spins": {"H": "doublet", "H⁺": "singlet", "H⁻": "singlet"}, "in_ωB97M-V_eV": {"adiabatic ionisation energy": 13.45, "adiabatic electron affinity": 0.76}}], "thresholds": [{"bond dissociation energy at 0 K": "PdH2 → PdH + H", "eV": {"ωB97M-V": 1.08, "PBE0-D3(BJ)": 1.12, "r²SCAN-D4": 1.35, "B2GP-PLYP-D3(BJ)": 1.05, "CCSD(T)": 1.08}, "agreement": "They agree on its sign, and span 0.30 eV (28% of ωB97M-V's).", "of_which_eV": {"zero-point": -0.15, "spin–orbit": 0.03}}, {"dissociative ionisation": "e⁻ + PdH2 → PdH⁺ + H + 2 e⁻", "eV": {"ωB97M-V": 9.62, "PBE0-D3(BJ)": 9.86, "r²SCAN-D4": 10.21, "B2GP-PLYP-D3(BJ)": 9.66, "CCSD(T)": 9.59}, "agreement": "They agree on its sign, and span 0.62 eV (6% of ωB97M-V's).", "of_which_eV": {"zero-point": -0.12, "spin–orbit": 0.03}, "dissociation_energy_of_PdH2⁺_into_these_in_ωB97M-V_eV": 3.11}, {"dissociative ionisation": "e⁻ + PdH2 → PdH + H⁺ + 2 e⁻", "eV": {"ωB97M-V": 14.53, "PBE0-D3(BJ)": 14.76, "r²SCAN-D4": 14.96, "B2GP-PLYP-D3(BJ)": 14.63, "CCSD(T)": 14.68}, "agreement": "They agree on its sign, and span 0.43 eV (3% of ωB97M-V's).", "of_which_eV": {"zero-point": -0.15, "spin–orbit": 0.03}, "dissociation_energy_of_PdH2⁺_into_these_in_ωB97M-V_eV": 8.02}, {"dissociative attachment": "e⁻ + PdH2 → PdH⁻ + H", "eV": {"ωB97M-V": 0.08, "PBE0-D3(BJ)": -0.01, "r²SCAN-D4": 0.06, "B2GP-PLYP-D3(BJ)": -0.26, "CCSD(T)": -0.24}, "agreement": "They disagree on its sign, and span 0.34 eV (425% of ωB97M-V's).", "of_which_eV": {"zero-point": -0.16, "spin–orbit": 0.04}, "dissociation_energy_of_PdH2⁻_into_these_in_ωB97M-V_eV": 2.36}, {"dissociative attachment": "e⁻ + PdH2 → PdH + H⁻", "eV": {"ωB97M-V": 0.32, "PBE0-D3(BJ)": 0.54, "r²SCAN-D4": 0.67, "B2GP-PLYP-D3(BJ)": 0.55, "CCSD(T)": 0.36}, "agreement": "They agree on its sign, and span 0.35 eV (109% of ωB97M-V's).", "of_which_eV": {"zero-point": -0.15, "spin–orbit": 0.03}, "dissociation_energy_of_PdH2⁻_into_these_in_ωB97M-V_eV": 2.6}, {"ion pair": "e⁻ + PdH2 → PdH⁺ + H⁻ + e⁻", "eV": {"ωB97M-V": 8.86, "PBE0-D3(BJ)": 9.28, "r²SCAN-D4": 9.53, "B2GP-PLYP-D3(BJ)": 9.16, "CCSD(T)": 8.87}, "agreement": "They agree on its sign, and span 0.67 eV (8% of ωB97M-V's).", "of_which_eV": {"zero-point": -0.12, "spin–orbit": 0.03}}]}], "notes": ["In ωB97M-V the lowest dissociative ionisation here is e⁻ + PdH2 → PdH⁺ + H + 2 e⁻, at 9.62 eV. It's the lowest in the other methods too.", "In ωB97M-V the lowest dissociative attachment here is e⁻ + PdH2 → PdH⁻ + H, at 0.08 eV. It's the lowest in the other methods too."]}, "structures": [{"species": "PdH2", "spin": "triplet", "⟨S²⟩_in_ωB97M-V": 2.0, "spins_relaxed": ["singlet", "triplet"], "electronic_energies_of_other_low_spins_over_this_one_eV": {"singlet": {"ωB97M-V": 0.27, "PBE0-D3(BJ)": 0.44, "r²SCAN-D4": 0.55, "B2GP-PLYP-D3(BJ)": 0.44, "note": "This is a mixture of spins (⟨S²⟩ is 0.27 in ωB97M-V), so the pure singlet's gap may differ much."}}, "starts_relaxed": {"by the learned potential": 14, "by DFT": 10}, "in_ωB97X-D3(BJ)": {"parts": [{"part": "Pd", "count": 1, "Hirshfeld_charge_e": 0.35, "Hirshfeld_spin": 1.37}, {"part": "H", "count": 2, "distances_Å": {"Pd–H": 1.61}, "Hirshfeld_charge_e": -0.18, "Hirshfeld_spin": 0.31}], "angles_degrees": {"H–Pd–H": [134]}, "zero_point_energy_eV": 0.27, "harmonic_wavenumbers_cm⁻¹": "727 1753 1883", "atoms_Å": "Pd 0.000 0.000 0.000; H -0.441 -1.549 0.015; H 1.217 0.829 0.653"}}, {"species": "PdH2⁺", "spin": "doublet", "⟨S²⟩_in_ωB97M-V": 0.75, "spins_relaxed": ["doublet", "quartet"], "starts_relaxed": {"by the learned potential": 26, "by DFT": 8}, "in_ωB97X-D3(BJ)": {"parts": [{"part": "Pd", "count": 1, "Hirshfeld_charge_e": 0.86, "Hirshfeld_spin": 0.94}, {"part": "H", "count": 2, "distances_Å": {"Pd–H": 1.902}, "Hirshfeld_charge_e": 0.07, "Hirshfeld_spin": 0.03}], "angles_degrees": {"H–Pd–H": [24]}, "zero_point_energy_eV": 0.388, "harmonic_wavenumbers_cm⁻¹": "1167 1302 3789", "atoms_Å": "Pd 0.000 0.000 0.000; H 1.346 1.162 0.676; H 0.895 1.659 0.258"}}, {"species": "PdH2⁻", "spin": "doublet", "⟨S²⟩_in_ωB97M-V": 0.75, "spins_relaxed": ["doublet", "quartet"], "starts_relaxed": {"by the learned potential": 22, "by DFT": 9}, "in_ωB97X-D3(BJ)": {"parts": [{"part": "Pd", "count": 1, "Hirshfeld_charge_e": -0.08, "Hirshfeld_spin": 0.92}, {"part": "H", "count": 2, "distances_Å": {"Pd–H": 1.705}, "Hirshfeld_charge_e": -0.46, "Hirshfeld_spin": 0.04}], "angles_degrees": {"H–Pd–H": [180]}, "zero_point_energy_eV": 0.259, "harmonic_wavenumbers_cm⁻¹": "663 663 1238 1621", "atoms_Å": "Pd 0.000 0.000 0.000; H -0.967 -1.357 -0.359; H 0.963 1.361 0.357"}}], "notes_on_the_results": {"doubts": ["One start of PdH2 rearranged or fell apart, and ended 1.8 eV lower in the search's def2-SVP. The values are for the intact form.", "In the reference determinant of CCSD(T), PdH2⁺ at the neutral's structure is a mixture of spins (⟨S²⟩ is 0.93, against 0.75 for a pure doublet), which makes CCSD(T) and B2GP-PLYP-D3(BJ) less sure.", "In ωB97M-V, PdH2 at the anion's structure is a mixture of spins (⟨S²⟩ is 0.33, against 0.00 for a pure singlet), and no energy is corrected for that."]}, "run_times": ["search over shapes, conformers and spins, with the learned potential OrbMol-v2, 2 runs (2 to 3 atoms): 9 to 17 s each on 4 vCPUs (AMD EPYC).", "ωB97X-D3(BJ) relaxations of a neutral species, with its vibrations, and its single points in four functionals and with spin–orbit coupling, and its ions at that structure, its Hartree–Fock orbitals and its dipole in small fields, in PySCF, 3 runs (1 to 3 atoms): 6 to 228 s each on 4 vCPUs (AMD EPYC).", "CCSD(T) in a quadruple-zeta basis, in PySCF, 9 runs (1 to 3 atoms): 4 to 99 s each on 4 vCPUs (AMD EPYC).", "search over the ions' shapes, conformers and spins, with the learned potential OrbMol-v2 (3 atoms): 30 s on 4 vCPUs (AMD EPYC).", "ωB97X-D3(BJ) relaxations of a cation, with its vibrations, and its single points in four functionals and with spin–orbit coupling, in PySCF, 3 runs (1 to 3 atoms): 4 to 111 s each on 4 vCPUs (AMD EPYC).", "ωB97X-D3(BJ) relaxations of an anion, with its vibrations, and its single points in four functionals and with spin–orbit coupling, in PySCF, 3 runs (1 to 3 atoms): 4 to 144 s each on 4 vCPUs (AMD EPYC).", "a repeat of two charges' ωB97M-V single points, for the orbital between them, in PySCF (3 atoms): 26 s on 4 vCPUs (AMD EPYC)."]}